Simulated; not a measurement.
{"formula": "Ca3ScIn12", "space_group": "P4/mmm", "property": "plasma frequency and Fermi velocity", "method": {"name": "r²SCAN", "program": "The DFT code and BoltzTraP2 26.3.1", "known_error": "In our tests on 28 metals, its plasma frequencies missed the measured ones by 13% in the median and were mostly too high, most of all in the magnets Fe and FeSn, at 1.7 and 2.6 times the measured."}, "notes": ["BoltzTraP2 interpolated the bands from 2400 irreducible k-points. The sums over the Fermi surface are at 300 K, without spin–orbit coupling. The plasma frequency is Drude's, unscreened. All electrons are taken to have one mean free path λ, which isn't calculated. Correlations that make electrons heavier are left out."], "values": {"plasma_frequency_eV": 5.92, "rms_fermi_velocity_1e5_m_per_s": 8.88, "resistivity_times_mean_free_path_1e-16_ohm_m2": 13.2, "lowest_plasma_frequency_eV": 5.71, "highest_plasma_frequency_eV": 6.02, "resistivity_times_mean_free_path_along_best_axis_1e-16_ohm_m2": 12.6, "resistivity_times_mean_free_path_along_worst_axis_1e-16_ohm_m2": 14.6}, "structure": {"cell": {"a": 4.641, "c": 18.452}, "sites": [["Ca", "1a", 0, 0, 0], ["Ca", "2g", 0, 0, 0.2561], ["Sc", "1b", 0, 0, 0.5], ["In", "1c", 0.5, 0.5, 0], ["In", "1d", 0.5, 0.5, 0.5], ["In", "2h", 0.5, 0.5, 0.2535], ["In", "4i", 0, 0.5, 0.1275], ["In", "4i", 0, 0.5, 0.3819]], "relaxed_in": "r²SCAN", "starting_structure": "a calculated one from the Alexandria database"}, "ground_state": {"method": "r²SCAN", "program": "dft", "energy_above_hull_meV_per_atom": 29, "magnetic_order": "none"}, "notes_on_the_results": {"notes": ["The plasma frequency is 6.02 eV in the ab plane and 5.71 along c, with a root mean square of 5.92. On their own k-mesh, these sums have 0.42 states per eV and atom at the Fermi level.", "The resistivity times λ is 12.6 × 10⁻¹⁶ Ω m² in the ab plane and 14.6 along c, with a harmonic mean of 13.2."]}, "run_times": {"this_property": ["r²SCAN single point with band energies, 12 runs (16 atoms, 144 k-points): from 13 s (bands at 30 k-points) to 1.8 min (bands at 1,200 k-points) on 16 vCPUs, summing to 12 min.", "BoltzTraP2, band interpolation and Boltzmann transport, 6 runs (16 atoms): from 7 s (9 bands, 30 irreducible k-points) to 49 s (11 bands, 2,400 irreducible k-points) on 4 vCPUs (AMD EPYC), summing to 1.7 min.", "Together these used 3.4 vCPU-hours."]}}